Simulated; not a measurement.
{"molecule": "MoCpMe", "what": "The cross section and rate for the ionisation of (cyclopentadienyl)(methyl)molybdenum by electrons, with its polarisability, in the gas", "formula": "C6H8Mo", "ligands": {"Cp": "cyclopentadienyl", "Me": "methyl"}, "about": "Each species is calculated as one molecule in vacuum, in its lowest form found. Molecules are chosen to fill series, and some have never been made.", "series": ["The ions of MCpMe, in the gas", "The ions of MoMeX, in the gas", "The ions of MoCpX, in the gas", "The ions of MoCpₙMe, in the gas", "The ions of MoCp₂₋ₙMeₙ, in the gas", "The ions of MoCpMeₙ, in the gas", "The ions of MoCpMe(CO)ₙ, in the gas"], "method": {"structure": "The lowest form found of the neutral, a triplet, from starts that the learned potential OrbMol-v2 proposed. It was relaxed in ωB97X-D3(BJ), in PySCF.", "cross_section": "The binary-encounter-Bethe (BEB) model of Kim and Rudd (Phys. Rev. A 50, 3954), a formula with no fitted constant, on the binding and kinetic energies of Hartree–Fock orbitals from PySCF 2.15.1. Those are in def2-TZVP. The level with the largest share (97%) of the orbital that ωB97X-D3(BJ)'s ion lacks is moved to ωB97M-V's vertical ionisation energy, as is any that lies above that, and the others keep Hartree–Fock's energies, which are often too deep. The rates depend strongly on those levels, so they're rougher than the peak. It's the total over all the ions that a collision gives, but leaves out excitation followed by autoionisation. Orbitals of like energies are listed together. Atoms beyond Ne have that basis uncontracted, and SBKJC core potentials, after Huo and Kim (Chem. Phys. Lett. 319, 576). Ionisation from those cores is left out.", "on_G₀W₀'s_levels": "The same sum, on ωB97X-D3(BJ)'s orbitals in that basis, with their binding energies from PySCF's G₀W₀ (density-fitted, by analytic continuation), and with no level moved. Each estimates a band of the photoelectron spectrum, without spin–orbit coupling, though beyond about 20 eV a real band often breaks up into satellites. Levels that DFT puts deeper than 40 eV only keep DFT's energies, and are marked so. A level's make-up is Löwdin's, in the free atoms' orbitals. Each spin has levels of its own, which only roughly stand for the ion's multiplets.", "dipole_and_polarisability": "ωB97M-V without its VV10 term, in PySCF, with all electrons in x2c-TZVPPall and diffuse functions. The polarisability is the electronic part alone, from the dipole in small static fields."}, "checks_against_measurements": ["On 1 measured peak cross section of a transition metal's compound, BEB on Hartree–Fock's levels is off by 0.30 Å² (2.0%), but that is too few to judge. BEB on G₀W₀'s levels is off by 9.7%.", "The rates, and the cross sections away from the peak, aren't checked.", "On 23 measured first photoelectron bands of transition metals' compounds (mostly closed shells), G₀W₀ is off by a mean of 0.25 eV (2.6%) and at most 0.7 eV, which passes the limit of 5% that was set beforehand. Their deeper levels aren't checked.", "On 16 measured polarisabilities (of hydrides, halides, three metallocenes and OsO4), ωB97M-V is off by a mean of 0.31 Å³ (3.6%), which passes the limit of 6% that was set beforehand, as do its trends. It had no case like this one, so this counts as unchecked."], "vertical_ionisation_energy_eV": {"ωB97M-V": 6.39, "PBE0-D3(BJ)": 6.27, "r²SCAN-D4": 6.27, "B2GP-PLYP-D3(BJ)": 6.39, "CCSD(T)": 6.44}, "Hartree–Fock_orbitals_[binding_eV,kinetic_eV,electrons]": [[7.0, 44.9, 1, "moved to the ionisation energy"], [7.8, 34.2, 1], [8.6, 48.0, 1], [9.2, 50.5, 1], [9.5, 31.6, 1], [9.9, 32.7, 2], [10.2, 34.3, 2], [10.9, 39.3, 1], [13.8, 24.7, 4], [14.5, 27.6, 2], [14.6, 36.2, 4], [15.5, 33.4, 4], [19.5, 26.2, 2], [20.4, 35.6, 4], [23.8, 32.7, 2], [26.4, 41.3, 4], [31.9, 39.4, 2], [47.5, 50.5, 2], [48.4, 48.7, 1], [51.1, 49.4, 3], [79.4, 32.9, 1], [81.9, 32.5, 1], [305.6, 435.9, 12]], "BEB_cross_section_Å²": {"8 eV": 0.264, "10 eV": 0.974, "12 eV": 2.4, "15 eV": 4.59, "20 eV": 8.77, "30 eV": 14.5, "50 eV": 19.0, "70 eV": 19.9, "100 eV": 19.2, "200 eV": 15.1, "500 eV": 8.79, "1000 eV": 5.32}, "its_peak": {"eV": 70, "Å²": 19.9}, "BEB_rate_coefficient_for_Maxwellian_electrons_m³_per_s": {"kT = 2 eV": {"value": 1.4e-15, "with_the_methods'_highest_and_lowest_ionisation_energies": [1.3e-15, 1.4e-15]}, "kT = 3 eV": {"value": 7.4e-15, "with_the_methods'_highest_and_lowest_ionisation_energies": [7.4e-15, 7.6e-15]}, "kT = 5 eV": {"value": 3.6e-14, "with_the_methods'_highest_and_lowest_ionisation_energies": [3.6e-14, 3.7e-14]}, "kT = 10 eV": {"value": 1.6e-13, "with_the_methods'_highest_and_lowest_ionisation_energies": [1.6e-13, 1.6e-13]}}, "on_G₀W₀'s_levels": {"G₀W₀_levels_[binding_eV,kinetic_eV,electrons,make-up]": [[6.2, 45.2, 1, "82% Mo 4d"], [6.8, 36.1, 1, "47% Mo 4d, 24% C 2p"], [7.0, 46.7, 1, "86% Mo 4d"], [7.2, 49.7, 1, "90% Mo 4d"], [9.0, 33.5, 1, "79% C 2p"], [9.4, 36.8, 1, "69% C 2p, 24% Mo 4d"], [9.7, 35.0, 3, "77% C 2p"], [9.9, 36.6, 1, "67% C 2p, 28% Mo 4d"], [13.1, 25.5, 4, "57% C 2p, 38% H 1s"], [13.3, 28.8, 2, "84% C 2p"], [13.3, 36.8, 4, "77% C 2p"], [14.1, 33.6, 4, "69% C 2p, 24% H 1s"], [17.7, 26.5, 2, "54% C 2p, 29% H 1s"], [18.2, 36.5, 4, "48% C 2p, 26% C 2s"], [20.8, 33.6, 2, "52% C 2s, 41% H 1s"], [22.7, 42.2, 4, "54% C 2s, 28% C 2p"], [27.0, 39.9, 2, "61% C 2s, 23% C 2p"], [43.2, 50.4, 2, "98% Mo 4p", "DFT's"], [44.5, 49.6, 3, "98% Mo 4p", "DFT's"], [45.5, 49.3, 1, "95% Mo 4p", "DFT's"], [71.3, 33.1, 2, "96% Mo 4s", "DFT's"], [279.7, 435.5, 12, "99% C 1s", "DFT's"]], "BEB_cross_section_Å²": {"8 eV": 0.691, "10 eV": 1.94, "12 eV": 3.68, "15 eV": 6.58, "20 eV": 11.4, "30 eV": 17.9, "50 eV": 22.6, "70 eV": 23.2, "100 eV": 22.2, "200 eV": 17.2, "500 eV": 9.94, "1000 eV": 5.99}, "its_peak": {"eV": 66, "Å²": 23.2}, "BEB_rate_coefficient_for_Maxwellian_electrons_m³_per_s": {"kT = 2 eV": 2.3e-15, "kT = 3 eV": 1.1e-14, "kT = 5 eV": 5e-14, "kT = 10 eV": 2e-13}, "agreement": "Its first level, at 6.16 eV, is 4% below ωB97M-V's vertical ionisation energy. Its peak is 17% above that on Hartree–Fock's levels, and its rate at kT = 3 eV is 52% above theirs."}, "in_ωB97M-V": {"dipole_moment_D": 1.49, "mean_polarisability_Å³": 16.2}, "atoms_in_ωB97X-D3(BJ)_Å": "Mo 0.000 0.000 0.000; C 1.872 -1.303 -0.025; C 2.313 -0.013 -0.397; C 1.585 0.409 -1.540; C 0.684 -0.654 -1.919; C 0.861 -1.729 -0.958; H 2.231 -1.874 0.832; H 3.031 0.593 0.155; H 1.708 1.361 -2.056; H 0.071 -0.686 -2.819; H 0.399 -2.715 -0.995; C -1.953 0.478 0.757; H -1.963 0.254 1.845; H -2.820 -0.030 0.305; H -2.113 1.571 0.655", "run_times": ["ωB97X-D3(BJ) relaxations of a neutral species, with its vibrations, and its single points in four functionals and with spin–orbit coupling, and its ions at that structure, its Hartree–Fock orbitals and its dipole in small fields, in PySCF (15 atoms): 2,011 s on 8 vCPUs (Intel Xeon).", "ωB97X-D3(BJ) single points of a neutral and its cation, with the neutral's Hartree–Fock orbitals and G0W0 levels, in PySCF (15 atoms): 91 s on 8 vCPUs (AMD EPYC)."]}